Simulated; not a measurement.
{"formula": "Sr12Au6N", "space_group": "R-3", "property": "electric field gradients and quadrupole couplings", "method": {"name": "r²SCAN", "program": "dft", "known_error": "These runs use's own PAW data, which differ from the ground state's."}, "notes": ["The gradients are for atoms at rest. Vzz is the tensor's principal value of largest size. A coupling is the size of eQVzz/h, for the isotope's tabulated quadrupole moment Q (Stone, IAEA, INDC(NDS)-0833, 2021). A site's number counts its element's sites in the structure's order.", "Spin–orbit coupling is left out, which can move the gradients at and beside Au. In our tests it moved some heavy elements' by next to nothing, and Bi's in Bi₂Se₃ by over half."], "caution": "Some of these results are doubtful; see the notes after them.", "structure": {"cell": {"a": 13.507, "c": 12.724}, "sites": [["Sr", "18f", 0.0303, 0.2188, 0.3956], ["Sr", "18f", 0.0434, 0.1835, 0.8873], ["Au", "18f", 0.053, 0.2728, 0.6487], ["N", "3a", 0, 0, 0]], "relaxed_in": "r²SCAN", "starting_structure": "a calculated one from the Alexandria database"}, "values": {"sites": {"Sr1": {"Vzz_1e21_V_per_m2": 2.4, "asymmetry": 0.51, "isotope": "87Sr", "quadrupole_coupling_size_MHz": 17.7, "highest_NQR_line_MHz": 2.89}, "Sr2": {"Vzz_1e21_V_per_m2": -8.75, "asymmetry": 0.08, "isotope": "87Sr", "quadrupole_coupling_size_MHz": 64.5, "highest_NQR_line_MHz": 10.7}, "Au": {"Vzz_1e21_V_per_m2": 14.0, "asymmetry": 0.8, "Vzz_axis": "towards a neighbouring Sr", "isotope": "197Au", "quadrupole_coupling_size_MHz": 185, "highest_NQR_line_MHz": 102}, "N": {"Vzz_1e21_V_per_m2": 0.45, "asymmetry": 0.0, "isotope": "14N", "quadrupole_coupling_size_MHz": 0.221, "highest_NQR_line_MHz": 0.165}}}, "ground_state": {"method": "r²SCAN", "program": "dft", "energy_above_hull_meV_per_atom": 39, "magnetic_order": "none"}, "notes_on_the_results": {"notes": ["By Löwdin's projections in the DFT code, Au's d orbitals hold 9.69 electrons, and dxy + dx²−y² − (dxz + dyz)/2 − dz² is +0.01, with z along the axis of Vzz. These counts move charge from anions to cations, so they compare only between sites with like neighbours, and to about 0.03 electron. A positive imbalance makes Vzz more positive, but uneven p orbitals, which aren't counted, often outweigh it.", "The gradient at Au is less sure than the known error says. Those of linear gold(I) were 11 to 38% too small, and those of square-planar gold(III) up to 1.9 mm/s off, most of all where the measured one is near zero.", "At Sr1, Sr2 and N, a coarser mesh of k-points may change the gradient by up to a quarter, or by 0.04 × 10²¹ V/m² where it is small.", "Where the asymmetry is near 1, Vzz's sign and axis say little."]}, "run_times": {"this_property": ["r²SCAN single point with electric field gradients (19 atoms, 7×7×7 k-mesh): 49 s on 16 vCPUs (Intel Xeon).", "r²SCAN single point with electric field gradients on a coarser k-mesh as a check (19 atoms, 160 k-points): 54 s on 4 vCPUs (Intel Xeon).", "r²SCAN single point (19 atoms, 160 k-points): 33 s on 16 vCPUs (Intel Xeon).", "Together these used 25 vCPU-minutes."]}}